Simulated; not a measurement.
{"formula": "Sr3CaGe2", "space_group": "Ibam", "property": "surface energy and band edges", "of": {"face": "(0 1 1)", "termination": "Ge, with Sr at 0.49 Å beneath it as cut"}, "method": {"name": "r²SCAN on a slab, with HSE06 for the band edges that are marked so", "program": "dft", "known_error": "In our tests on ten faces, ionisation energies were on average 0.4 eV off in HSE06 and 0.8 in r²SCAN, and up to 1.1 and 1.7 too low (MgO), and seven faces' affinities 0.3 and 0.4 eV off on average, and up to 0.9 and 1.2; the surface energy is untested."}, "notes": ["The band edges are the crystal's own, and leave out the face's states in the gap.", "The slab is bare and stoichiometric. A learned potential (PET-OMat) chose its cut and starting positions, from which r²SCAN relaxed it, with its middle held. A reconstruction may have been missed."], "caution": "Some of these results are doubtful; see the notes after them.", "structure": {"cell": {"a": 7.453, "b": 15.444, "c": 7.129}, "sites": [["Sr", "4a", 0, 0, 0.25], ["Sr", "8j", 0.1928, 0.3107, 0], ["Ca", "4b", 0.5, 0, 0.25], ["Ge", "8j", 0.2313, 0.6135, 0]], "relaxed_in": "r²SCAN", "starting_structure": "a calculated one from the Alexandria database", "slab": {"atoms": 36, "thickness_A": 19.4, "surface_cell": {"a": 7.45, "b": 9.29, "gamma": 113.7}}}, "values": {"surface_energy_J_per_m2": 0.65, "ionisation_energy_eV": 3.44, "electron_affinity_eV": 2.83, "ionisation_energy_hse06_eV": 3.59, "electron_affinity_hse06_eV": 2.83, "gap_at_face_eV": 0.18, "filled_surface_states_above_valence_top_eV": 0.15, "empty_surface_states_below_conduction_bottom_eV": 0.28, "tensile_surface_stress_averaged_over_directions_N_per_m": -0.1, "outer_atoms_move_out_from_slab_middle_A": {"Ge": -0.41}}, "ground_state": {"method": "r²SCAN", "program": "dft", "energy_above_hull_meV_per_atom": 68, "magnetic_order": "none"}, "notes_on_the_results": {"notes": ["HSE06 was run on a mesh that is coarse for a slab with no gap, so its band edges are less sure.", "The cut breaks 3.2 Ca–Ge (3.04 Å) and 3.2 Sr–Ge (3.20 Å) bonds per nm², besides 7.9 Sr–Sr (3.56 to 4.12 Å), 6.3 Sr–Ge (3.76 Å), 3.2 Sr–Ca (3.71 Å) and 1.6 Ca–Ca (3.56 Å) contacts, for the two new faces together.", "The remaining notes are on the crystal's structure and ground state.", "At its size, the gap in r²SCAN is typically 20 to 40% too narrow, by our tests, and can be under half the real one."]}, "run_times": {"this_property": ["The learned potential PET-OMat, first guess at the structure, which DFT may not use (12 atoms): 14 s on 4 vCPUs (AMD EPYC).", "The learned potential PET-OMat, screening and relaxations of candidate slabs, 3 runs (at most 128 atoms): from 46 s (1 face) to 5.2 min (12 faces) on 16 vCPUs (AMD EPYC), summing to 7.2 min.", "r²SCAN relaxation in a fixed cell, 9 runs (cell with vacuum): from 18 s (24 atoms, 12 k-points, 4 steps) to 4.1 min (60 atoms, 9 k-points, 8 steps) on 16 vCPUs, summing to 12 min.", "r²SCAN single point, 10 runs: from 13 s (36 atoms, 4 k-points, cell with vacuum) to 49 s (60 atoms, 12 k-points, cell with vacuum) on 16 vCPUs, summing to 5.8 min.", "r²SCAN single point, 4 runs: from 36 s (12 atoms, 80 k-points) to 76 s (24 atoms, 16 k-points, cell with vacuum) on 4 vCPUs (Intel Xeon), summing to 3.7 min.", "r²SCAN single point with band energies, 4 runs (cell with vacuum): from 41 s (36 atoms, 16 k-points, bands at 16 k-points) to 95 s (60 atoms, 12 k-points, bands at 14 k-points) on 16 vCPUs, summing to 5.3 min.", "r²SCAN single point with band energies, 2 runs (12 atoms, 48 k-points, bands at 1 k-point): 32 to 35 s each on 4 vCPUs (Intel Xeon).", "HSE06 single point, 4 runs: from 20 s (12 atoms, 48 k-points) to 1.9 min (24 atoms, 9 k-points, cell with vacuum) on 16 vCPUs, summing to 4.6 min.", "Together these used 9.8 vCPU-hours.", "These runs were for 4 cuts of its faces together."]}}